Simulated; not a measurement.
{"formula": "Ag3TaS4", "space_group": "P-43m", "property": "Seebeck coefficient against doping and temperature", "of": {"carriers": "holes"}, "method": {"name": "Boltzmann equation at a constant relaxation time, on HSE06's bands with spin–orbit coupling, as our own script fitted them to its levels and r²SCAN's", "program": "The DFT code and BoltzTraP2 26.3.1", "known_error": "In our only tests with gaps over 1 eV in r²SCAN, on three oxides and TiCoSb, whose gaps reach 2.2 eV, it fell short of all 14 measured coefficients, typically by a third."}, "notes": ["BoltzTraP2 interpolated the bands from 60 k-points that symmetry leaves distinct, and misses further points near the edges by about 2 meV.", "Each mass is that of one parabolic band with as many holes and the same conductivity or Seebeck coefficient.", "While one sign of carrier conducts, the coefficient depends on how the relaxation time changes with energy, and not on its length. The second set of values has scattering in proportion to the density of states, which in doped crystals missed measurements by more, nearly always falling short, and sometimes had the wrong sign.", "The highest power factor is sought among the dopings of 10¹⁷ to 10²¹ per cm³ that give the coefficient the carriers' own sign, and leave the Fermi level within 0.5 eV of the gap.", "Doping only moves the Fermi level in the static crystal's bands, which is crude at 10²¹ per cm³. Phonon drag and polarons are left out, and whether the crystal can be so doped or so heated isn't calculated.", "The remaining notes are on the crystal's structure and ground state.", "r²SCAN+rVV10 puts Cu's and Ag's filled d levels too high, so such a compound's gap is typically 0.6 to 1.1 eV too narrow, and can close."], "values": {"net_doping_per_cm3": [1e+18, 1e+19, 1e+20, 1e+21], "seebeck_coefficient_microvolt_per_K": {"300 K": [550, 358, 198, 74], "600 K": [685, 487, 295, 124], "900 K": [738, 540, 344, 156]}, "seebeck_coefficient_with_scattering_by_density_of_states_microvolt_per_K": {"300 K": [425, 235, 94, 47], "600 K": [572, 376, 198, 85], "900 K": [654, 457, 267, 113]}, "conductivity_over_relaxation_time_1e18_per_ohm_m_s": {"300 K": [0.029, 0.29, 2.9, 28], "600 K": [0.028, 0.28, 2.8, 27], "900 K": [0.026, 0.26, 2.6, 25]}, "fermi_level_below_the_valence_band_top_eV": {"300 K": [-0.09, -0.02, 0.05, 0.19], "600 K": [-0.25, -0.13, 0.0, 0.17], "900 K": [-0.44, -0.26, -0.08, 0.14]}, "conductivity_mass_in_electron_masses": {"300 K": [0.96, 0.96, 0.98, 1.0], "600 K": [1.0, 1.0, 1.0, 1.1], "900 K": [1.1, 1.1, 1.1, 1.1]}, "seebeck_mass_in_electron_masses": {"300 K": [1.6, 1.6, 2.0, 2.6], "600 K": [2.2, 2.2, 2.3, 2.3], "900 K": [2.2, 2.2, 2.2, 2.2]}, "highest_power_factor_over_relaxation_time_1e10_W_per_m_K2_s": {"300 K": 17, "600 K": 42, "900 K": 61}, "doping_at_that_power_factor_per_cm3": {"300 K": 6e+20, "600 K": 7e+20, "900 K": 9e+20}, "seebeck_coefficient_at_that_power_factor_microvolt_per_K": {"300 K": 102, "600 K": 148, "900 K": 165}, "gap_of_these_bands_eV": 2.73}, "structure": {"cell": {"a": 6.015}, "sites": [["Ag", "3c", 0, 0.5, 0.5], ["Ta", "1b", 0.5, 0.5, 0.5], ["S", "4e", 0.2762, 0.2762, 0.2762]], "relaxed_in": "r²SCAN+rVV10", "starting_structure": "a calculated one, made by putting other elements into a structure from the Materials Project or the Crystallography Open Database and relaxing it with the learned potential PET-OMat"}, "ground_state": {"method": "r²SCAN+rVV10", "program": "dft", "energy_above_hull_meV_per_atom": 34, "magnetic_order": "none"}, "notes_on_the_results": {"notes": ["The bands are r²SCAN's, corrected by a fit to HSE06's own levels at 34 k-points. Near the edges the fit misses a point that is left out of it by about 2 meV, on average.", "The bands have a gap of 2.73 eV, against a gap of 2.04 eV in r²SCAN with spin–orbit coupling.", "Within 0.3 eV of their top, the valence bands have maxima at R (one valley) and at R (one valley, shared by 2 bands, 0.06 eV lower). Valleys with a barrier of under 15 meV between them count as one."]}, "run_times": {"this_property": ["r²SCAN single point, 2 runs (8 atoms): 7 s (54 k-points) and 8 s (256 k-points) on 4 vCPUs (AMD EPYC).", "r²SCAN single point with band energies, 3 runs (8 atoms, 54 k-points): from 7 s (bands at 6 k-points) to 11 s (bands at 4 k-points) on 4 vCPUs, summing to 26 s.", "r²SCAN+SOC single point with band energies, 2 runs (8 atoms, 54 k-points): 9 s (bands at 19 k-points) and 24 s (bands at 77 k-points) on 16 vCPUs (Intel Xeon).", "r²SCAN+SOC single point with band energies, 3 runs (8 atoms, 54 k-points): from 13 s (bands at 2 k-points) to 16 s (bands at 4 k-points) on 4 vCPUs (Intel Xeon), summing to 43 s.", "Gaussian-process model of a hybrid's correction to the bands, 3 runs: 1 s each on 4 vCPUs (Intel Xeon), summing to 3 s.", "HSE06+SOC single point with band energies, 2 runs (8 atoms, 3×3×3 k-mesh, light settings): 87 s (bands at 12 k-points) and 4.1 min (bands at 18 k-points) on 16 vCPUs (Intel Xeon).", "BoltzTraP2, band interpolation and Boltzmann transport (8 atoms, 18 bands, 60 irreducible k-points): 5 s on 4 vCPUs (Intel Xeon).", "BoltzTraP2, band interpolation and search for valleys (8 atoms, 18 bands, 60 irreducible k-points): 2 s on 4 vCPUs (Intel Xeon).", "Together these used 1.7 vCPU-hours."]}}